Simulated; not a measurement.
{"formula": "Sr3Al2As4", "space_group": "Pnnm", "property": "refractive index and optical absorption", "method": {"name": "r²SCAN+rVV10 by independent particles, moved to HSE06's gap, without excitons, local fields, phonons or spin–orbit coupling", "program": "dft", "known_error": "In our tests on 54 crystals with direct gaps over 1.2 eV, it missed the refractive index measured below the gap by 3% on average, while Abbe numbers were about a quarter too high, and absorption near the edge was often only half the measured."}, "notes": ["The onsets share the error of HSE06's gap. In our tests on 150 semiconductors to which it gave 1 to 4 eV, HSE06 missed the measured gap by 0.3 eV on average, and was up to about 1 eV too narrow in ionic ones."], "caution": "Some of these results are doubtful; see the notes after them.", "values": {"refractive_index_at_long_wavelengths": 2.85, "electronic_permittivity": 8.12, "refractive_index_at_589_nm": 3.23, "refractive_index_at_589_nm_by_polarisation": {"along a": 3.08, "along b": 3.25, "along c": 3.36}, "birefringence_at_long_wavelengths": 0.084, "birefringence_at_589_nm": 0.274, "abbe_number": null, "onset_of_direct_absorption_at_1_per_μm_eV": 1.66, "onset_above_band_gap_eV": 0.37, "onset_of_direct_absorption_at_10_per_μm_eV": 2.98, "direct_absorption_at_589_nm_per_μm": 3.4, "efficiency_of_an_ideal_solar_cell_0.5_μm_thick_by_direct_absorption_percent": 24.2}, "structure": {"cell": {"a": 7.084, "b": 16.2, "c": 4.217}, "sites": [["Sr", "2a", 0, 0, 0], ["Sr", "4g", 0.2983, 0.2027, 0], ["Al", "4g", 0.1204, 0.4203, 0], ["As", "4g", 0.2253, 0.5659, 0], ["As", "4g", 0.2644, 0.8426, 0]], "relaxed_in": "r²SCAN+rVV10", "starting_structure": "a calculated one from the Alexandria database"}, "ground_state": {"method": "r²SCAN+rVV10", "program": "dft", "energy_above_hull_meV_per_atom": 23, "magnetic_order": "none"}, "notes_on_the_results": {"notes": ["Every transition is moved up by 0.30 eV, which makes the least direct gap 1.30 eV, as in HSE06. That is also its band gap.", "The transition across r²SCAN+rVV10's least direct gap, at Γ, is forbidden or nearly so: its Kane energy 2|p|²/m is under 0.01 eV. The first transition at that point whose mean Kane energy is 1 eV or more lies 0.40 eV higher.", "Direct absorption that is under 1 per μm, but can still matter in a thick piece, begins at the least direct gap of 1.30 eV.", "Some polarisation reaches 1 per μm at 1.43 eV, and at 1.82 eV all of them do, a spread of 0.40 eV. By axis, it is first reached at 1.71 eV along a, 1.82 eV along b and 1.43 eV along c.", "Up to 8 eV, the mean ε₂, smoothed by 0.1 eV, has a peak of 14 at 3.9 eV.", "Light of 589 nm lies above the direct gap, so the index there is the real part of a complex one, which we haven't tested and which can change fast with the wavelength. The mean index rises by 0.2206 from 656 to 486 nm, for an Abbe number of 10.1, which doesn't count, since the crystal absorbs at or near those wavelengths.", "Sunlight (AM1.5G) offers 35.9 mA/cm² above the band gap of 1.30 eV, of which a film 500 nm thick on a mirror, with no reflection at its front, absorbs 26.5. With only the radiative loss of a perfect absorber with that gap, a film's efficiency would be 24.2%.", "The remaining notes are on the crystal's structure and ground state.", "The crystal lies 23 meV per atom above another structure of this formula, one from the Materials Project in space group C2/c.", "At its size, the gap in r²SCAN+rVV10 is typically 20 to 40% too narrow, by our tests, and can be under half the real one."]}, "run_times": {"this_property": ["HSE06 single point with band energies (18 atoms, 30 k-points, bands at 5 k-points): 27 s on 32 vCPUs (AMD EPYC).", "r²SCAN+rVV10 single point with independent-particle optics (18 atoms, 80 k-points, 40-point k-mesh for the optics, 213 bands, k·p interpolation between the k-points): 51 s on 16 vCPUs (AMD EPYC).", "r²SCAN+rVV10 single point with independent-particle optics (18 atoms, 80 k-points, 1 k-point for the optics, 58 empty bands): 25 s on 16 vCPUs (AMD EPYC).", "Together these used 35 vCPU-minutes."]}}